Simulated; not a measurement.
{"formula": "BiRe2O6", "space_group": "C2/c", "property": "Seebeck coefficient against doping and temperature", "of": {"carriers": "electrons"}, "method": {"name": "Boltzmann equation at a constant relaxation time, on r²SCAN's bands with spin–orbit coupling", "program": "The DFT code and BoltzTraP2 26.3.1", "known_error": "In our tests on six undoped semimetals at 300 K, it had the wrong sign in four, and missed the measured coefficients by 9 to 177 μV/K. In later tests with the DFT code on ScAs and WSi₂, whose bands overlap by over 1 eV, it had the right signs, and missed their small coefficients by up to 7 μV/K. Our only test on a doped crystal whose bands overlap by over 0.1 eV in r²SCAN was Cu₃SbSe₄, which is really a semiconductor, and there it missed measured coefficients by up to 340 μV/K. Our checks add no k-points between the lines that a note describes, so a value can occasionally be off by several times what they show, above all where many bands cross near an edge, as in a supercell."}, "notes": ["Each mass is that of one parabolic band with as many electrons and the same conductivity or Seebeck coefficient. Those are of the electrons alone, and count the undoped crystal's own among them.", "The values without an axis are for grains of all orientations side by side. In so low a symmetry the axes are the conductivity's principal ones, which are found anew at each doping and temperature.", "While one sign of carrier conducts, the coefficient depends on how the relaxation time changes with energy, and not on its length. The second set of values has scattering in proportion to the density of states, which in doped crystals missed measurements by more, nearly always falling short, and sometimes had the wrong sign. Among undoped semimetals it had the measured sign in CoSi, NbP, NbAs, TaAs and ScAs, but on r²SCAN's bands not in Fe₂VAl.", "Doping only moves the Fermi level in the static crystal's bands, which is crude at 10²¹ per cm³. Phonon drag and polarons are left out, and whether the crystal can be so doped or so heated isn't calculated."], "caution": "Some of these results are doubtful; see the notes after them.", "structure": {"cell": {"a": 16.089, "b": 4.93, "c": 5.534, "beta": 92.3}, "sites": [["Bi", "4e", 0, 0.2241, 0.25], ["Re", "8f", 0.1817, 0.265, 0.8897], ["O", "8f", 0.0709, 0.096, 0.9175], ["O", "8f", 0.1397, 0.4738, 0.614], ["O", "8f", 0.2157, 0.0201, 0.1694]], "relaxed_in": "r²SCAN", "starting_structure": "a calculated one from the Materials Project"}, "values": {"net_doping_per_cm3": [1e+18, 1e+19, 1e+20, 1e+21], "seebeck_coefficient_microvolt_per_K": {"300 K": [-11, -11, -10, -3], "600 K": [-14, -14, -13, -4], "900 K": [-11, -11, -11, -2]}, "seebeck_coefficient_with_scattering_by_density_of_states_microvolt_per_K": {"300 K": [4, 4, 5, 13], "600 K": [15, 15, 15, 20], "900 K": [29, 29, 29, 30]}, "seebeck_coefficient_by_axis_microvolt_per_K": {"best conducting": {"300 K": [-8, -8, -7, 5], "600 K": [-7, -7, -6, -17], "900 K": [-21, -21, -21, -15]}, "second": {"300 K": [-16, -16, -15, -13], "600 K": [-23, -22, -22, 8], "900 K": [-3, -3, -2, 10]}, "third": {"300 K": [0, 0, 0, 5], "600 K": [7, 7, 7, 11], "900 K": [10, 10, 10, 10]}}, "conductivity_over_relaxation_time_1e18_per_ohm_m_s": {"300 K": [90, 90, 91, 94], "600 K": [85, 85, 85, 88], "900 K": [80, 80, 80, 82]}, "conductivity_over_relaxation_time_by_axis_1e18_per_ohm_m_s": {"best conducting": {"300 K": [140, 140, 140, 140], "600 K": [120, 120, 120, 130], "900 K": [120, 120, 120, 120]}, "second": {"300 K": [120, 120, 120, 130], "600 K": [120, 120, 120, 120], "900 K": [110, 110, 110, 110]}, "third": {"300 K": [11, 11, 11, 11], "600 K": [11, 11, 11, 11], "900 K": [11, 11, 11, 11]}}, "undoped_seebeck_coefficient_microvolt_per_K": {"300 K": -11, "600 K": -14, "900 K": -11}, "undoped_seebeck_coefficient_with_scattering_by_density_of_states_microvolt_per_K": {"300 K": 4, "600 K": 15, "900 K": 29}, "undoped_seebeck_coefficient_by_axis_microvolt_per_K": {"best conducting": {"300 K": -8, "600 K": -7, "900 K": -21}, "second": {"300 K": -16, "600 K": -23, "900 K": -3}, "third": {"300 K": 0, "600 K": 7, "900 K": 10}}, "undoped_conductivity_over_relaxation_time_1e18_per_ohm_m_s": {"300 K": 90, "600 K": 85, "900 K": 80}, "undoped_conductivity_over_relaxation_time_by_axis_1e18_per_ohm_m_s": {"best conducting": {"300 K": 140, "600 K": 120, "900 K": 120}, "second": {"300 K": 120, "600 K": 120, "900 K": 110}, "third": {"300 K": 11, "600 K": 11, "900 K": 11}}, "undoped_carriers_of_each_sign_per_cm3": {"300 K": 1.6e+21, "600 K": 1.7e+21, "900 K": 1.8e+21}, "fermi_level_above_the_conduction_band_bottom_eV": {"300 K": [0.24, 0.24, 0.24, 0.28], "600 K": [0.23, 0.23, 0.23, 0.27], "900 K": [0.22, 0.22, 0.23, 0.27]}, "conductivity_mass_in_electron_masses": {"300 K": [0.82, 0.82, 0.83, 0.95], "600 K": [0.95, 0.95, 0.96, 1.1], "900 K": [1.1, 1.2, 1.2, 1.3]}, "seebeck_mass_in_electron_masses": {"300 K": [1.7, 1.7, 1.7, 1.3], "600 K": [1.6, 1.5, 1.5, 1.2], "900 K": [1.4, 1.4, 1.4, 1.1]}, "highest_power_factor_over_relaxation_time_1e10_W_per_m_K2_s": {"300 K": 1.1, "600 K": 1.6, "900 K": 1.0}, "doping_at_that_power_factor_per_cm3": {"300 K": 1e+17, "600 K": 1e+17, "900 K": 1e+17}, "seebeck_coefficient_at_that_power_factor_microvolt_per_K": {"300 K": -11, "600 K": -14, "900 K": -11}, "overlap_of_these_bands_eV": 0.42}, "ground_state": {"method": "r²SCAN", "program": "dft", "energy_above_hull_meV_per_atom": 0, "magnetic_order": "none"}, "notes_on_the_results": {"notes": ["The undoped crystal's own electrons and holes change the coefficient by 10 μV/K or more up to 10²¹ per cm³ at 300 K, up to 10²¹ at 600 K and up to 10²¹ at 900 K, and the second set's often at heavier doping and lower temperature too. Those values hang on the overlap, and on giving electrons and holes the same relaxation time. r²SCAN can close a real gap. HSE06 gives these bands no gap.", "The bands have an overlap of 0.42 eV, against an overlap of 0.56 eV without spin–orbit coupling. A narrow gap or an overlap can change much with the method, and these results with it.", "Within 0.3 eV of their bottom, the conduction bands have minima at the zone-boundary point k = (1, 0, −0.5) (one valley), at a point near k = (0.14, 0.29, −0.06) (2 valleys, 0.06 eV higher) and at a point near k = (0.01, 0.51, 0) (2 valleys, 0.19 eV higher). Here k is in the reciprocal axes of the conventional cell. Valleys with a barrier of under 15 meV between them count as one. Where two bands cross, the interpolation can make the crossing look like a valley.", "The sums count the calculated bands' states within 1.2 eV of the band edges, with BoltzTraP2's limit on the Fermi function's argument (fd._FD_XMAX) set to 60. For the second set, our script finds the mean squared velocity at each energy in bins of 0.005 meV, on up to eight randomly shifted k-meshes.", "BoltzTraP2 interpolated the bands from 2,981 k-points that symmetry leaves distinct, and misses further points near the edges by about 1 meV. The crystal's lattice planes lie up to 8.0 Å apart, so each k-point near a band edge was put on a line of 16 across the zone, at right angles to those planes. As a check, the sums were repeated with lines of half as many, and with a Fourier series that is smoother from one line to the next, and on a coarser mesh of the interpolated bands, each time with other random shifts. That changes the given tables of Seebeck coefficients and conductivities by 1% or less, with a coefficient's size taken as at least 86 μV/K and at most 500.", "If the real crystal has a gap, even HSE06 may leave it too narrow or closed, since the structure was relaxed without one, which can move the bonds that set it.", "The undoped values hang on the overlap, and the coefficient above all on the assumption that electrons and holes have the same relaxation time. At 300, 600 and 900 K the two sets disagree even in its sign, so the bands alone don't settle it.", "The highest power factor is sought among the dopings of 10¹⁷ to 10²¹ per cm³ that give the coefficient the carriers' own sign, and leave the Fermi level within 0.5 eV of the overlap. At 300, 600 and 900 K it is still rising at one of those limits. At 300, 600 and 900 K its coefficient is under 100 μV/K in size, so the carriers' own conduction of heat would leave a poor thermoelectric."]}, "run_times": {"this_property": ["r²SCAN+SOC single point with band energies, 6 runs (18 atoms, 240 k-points): from 62 s (bands at 57 k-points) to 2.6 min (bands at 137 k-points) on 16 vCPUs, summing to 11 min.", "r²SCAN+SOC single point with band energies, 10 runs (18 atoms, 240 k-points): from 79 s to 4.2 min (both of those: bands at 233 k-points) on 16 vCPUs (Intel Xeon), summing to 21 min.", "BoltzTraP2, band interpolation and Boltzmann transport, 3 runs (18 atoms, 8 bands): from 2.2 min (1,665 irreducible k-points) to 4.5 min (2,981 irreducible k-points) on 16 vCPUs, summing to 11 min.", "BoltzTraP2, band interpolation and Boltzmann transport (18 atoms, 8 bands, 2,981 irreducible k-points): 88 s on 4 vCPUs (AMD EPYC).", "BoltzTraP2, band interpolation and search for valleys (18 atoms, 8 bands, 656 irreducible k-points): 30 s on 4 vCPUs (AMD EPYC).", "Together these used 12 vCPU-hours."]}}